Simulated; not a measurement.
{"formula": "BaHo2PdO5", "space_group": "P4/mbm", "property": "electric field gradients and quadrupole couplings", "method": {"name": "r²SCAN", "program": "our DFT code", "known_error": "In our tests on 74 crystals, 83 quadrupole couplings of various elements lay typically 10% from the measured ones, and within 25% four times in five, though small ones can be far off."}, "notes": ["The gradients are for atoms at rest. Vzz is the tensor's principal value of largest size. A coupling is the size of eQVzz/h, for the isotope's tabulated quadrupole moment Q (Stone, IAEA, INDC(NDS)-0833, 2021). A site's number counts its element's sites in the structure's order.", "Any hyperfine field from the 4f moments of Ho is left out.", "The remaining notes are on the crystal's structure and ground state.", "Ho is calculated as trivalent, with its 4f electrons held in the core, so their moment and levels are left out. Its PAW file is pslibrary's, regenerated with an added f projector that was set by agreement with VASP.", "The gap in r²SCAN is usually too narrow, but the 4f levels that are left out, above all Pr's and Tb's, can really lie inside a wide gap, and make the real one narrower still."], "structure": {"cell": {"a": 6.48, "c": 5.847}, "sites": [["Ba", "2a", 0, 0, 0], ["Ho", "4h", 0.1731, 0.6731, 0.5], ["Pd", "2d", 0, 0.5, 0], ["O", "2b", 0, 0, 0.5], ["O", "8k", 0.3592, 0.8592, 0.2603]], "relaxed_in": "r²SCAN", "starting_structure": "a measured one from the Crystallography Open Database"}, "values": {"sites": {"Ba": {"Vzz_1e21_V_per_m2": -8.72, "asymmetry": 0.0, "isotope": "137Ba", "quadrupole_coupling_size_MHz": 49.7, "highest_NQR_line_MHz": 24.9}, "Ho": {"Vzz_1e21_V_per_m2": null}, "Pd": {"Vzz_1e21_V_per_m2": null}, "O1": {"Vzz_1e21_V_per_m2": -1.22, "asymmetry": 0.0, "Vzz_axis": "along c", "isotope": "17O", "quadrupole_coupling_size_MHz": 0.756, "highest_NQR_line_MHz": 0.227}, "O2": {"Vzz_1e21_V_per_m2": 7.53, "asymmetry": 0.11, "Vzz_axis": "towards a neighbouring Pd", "isotope": "17O", "quadrupole_coupling_size_MHz": 4.66, "highest_NQR_line_MHz": 1.4}}}, "ground_state": {"method": "r²SCAN", "program": "our DFT code", "energy_above_hull_meV_per_atom": 3, "magnetic_order_without_4f_moments": "none"}, "notes_on_the_results": {"notes": ["In 10²¹ V/m², Vzz comes out as +11.0 (asymmetry 0.08) at Ho. That isn't given as a value, since the 4f electrons are frozen as a round shell, which leaves out their own gradient.", "In 10²¹ V/m², Vzz comes out as +5.21 (asymmetry 0.09) at Pd. That isn't given as a value, since it's what is left of large parts that cancel, on which our codes have disagreed.", "By Löwdin's projections, O1's p orbital along the axis of Vzz holds 1.70 electrons, and the two across it 1.66 each on average; O2's p orbital along the axis of Vzz holds 1.53 electrons, and the two across it 1.72 each on average. These counts move charge from anions to cations, so they compare only between sites with like neighbours, and to about 0.03 electron. In our tests an imbalance of under 0.2 electron followed the gradient poorly."]}, "run_times": {"this_property": ["Our DFT code, r²SCAN single point with electric field gradients (18 atoms, 144 k-points): 16 s on 4 vCPUs (AMD EPYC).", "Our DFT code, r²SCAN single point (18 atoms, 144 k-points): 21 s on 4 vCPUs (AMD EPYC).", "Together these used 2.5 vCPU-minutes."]}}